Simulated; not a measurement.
{"compound": "Au(PCl3)Cl", "formula": "AuCl4P", "g_per_mol": 369.7, "ligands_with_charges_guessed_from_their_bond_lengths": {"PCl3": "ClP(Cl)Cl, bound by 1 P", "Cl": "[Cl-], bound by 1 Cl"}, "crystal": "The start is a measured structure (Bembenek and Jones, 1992, doi:10.1007/BF01195399; COD 1510094). As it's used here, it's in P2_1/c and is made of molecules, with 4 AuCl4P in a primitive cell.", "method": "Plane-wave PAW DFT in VASP 6.6.1, at 520 eV, without spin–orbit coupling. rev-vdW-DF2 relaxed the crystal, with its cell and in its starting symmetry unless a mode at Γ proved clearly unstable, and the free molecule. r²SCAN-D4, r²SCAN+rVV10 and, in all but the dearest crystals, PBE0-D4 are single points on those structures. The compound is taken to stay this crystal and to evaporate whole: melting, other crystal forms, the loss of a ligand and decomposition weren't calculated, so a value doesn't show that it can be sublimed. Each molecule is in a cube that keeps it over 9 Å from its images, with a dipole correction. The crystal's k-mesh is 3×2×1 for its energies, in a primitive cell of 6.0×7.3×14.5 Å. PBE0's exact exchange is cut off at 7 Å in both phases. No larger or smaller molecule was tried in the vapour. Every method shares rev-vdW-DF2's harmonic vibrations. The crystal has no thermal expansion or disorder, which overstates the entropy of sublimation and the pressure. The gas is ideal, with one conformer and any mirror image. Above its melting point the real pressure is the liquid's, which is lower. The vibrations come from finite differences, of 0.007 Å in the gas and 0.007 Å in the crystal, in a cell of 96 atoms at one k-point, with Phonopy and no dipole–dipole correction. Imaginary modes count as real, and none as under 8 cm⁻¹.", "known_errors": ["In a check against measurements, rev-vdW-DF2 met our marks for enthalpies and temperatures, but missed our mark for changes between like compounds. They're mostly halides, carbonyls, cyclopentadienyls and β-diketonates, with no amide or alkoxide. Some vibrations, single points and gases' shapes were redone after its first scores.", "On 69 measured crystals the enthalpy's mean error was 13% in rev-vdW-DF2, 13% in r²SCAN-D4, 19% in r²SCAN+rVV10 and 11% in PBE0-D4, with biases of +8%, +3%, +17% and +3%. Part of that is the measurements', as two of one compound differ by 13% on average, in the 39 that have several. In rev-vdW-DF2 the change between 92 like pairs was off by 14 kJ/mol (81% of its mean size), with the right sign in 40 of the 53 changes of 10 kJ/mol or more.", "On 29, the kelvins at which a measured pressure is reached were off by 8%, 12%, 8% and 12%, in that order of methods, and the pressures by a mean 1.0, 1.6, 1.0 and 1.7 powers of ten. For the 16 metal-organics, hypothetical packings included, log10 of the calculated pressure over the measured one averaged +1.2, +1.9, +0.1 and +2.4, and 9 M(acac)3's entropies of sublimation were 12 to 20% too high, which r²SCAN+rVV10's high enthalpies offset.", "Hypothetical packings were off by 24% in 25 enthalpies and 15% in 6 temperatures, in rev-vdW-DF2. The worst temperature, ZrBr4's, was off by -44%.", "A second DFT program, our DFT code, repeated 44 early crystals' static energies on the same structures. It differed by a mean 1.5% in r²SCAN+rVV10, but was always lower in rev-vdW-DF2: by 4 to 7% for compounds with carbon, and by up to 18% for halides.", "In small crystals, 680 eV (six tested) or finer grids (five) moved the static energies by 0.6% at most. Another 3 Å on the least vacuum and the mesh's least repeat (eleven) moved them by up to 0.3%, or 2% in SbI3. A larger cell for the vibrations moved six crystals' entropies by up to 1.6%, and their lowest optical modes by up to 7%, but in 39 whose first cell had forces of over 0.04 eV/Å it moved the entropy by up to 6%, and in 17 of those a low mode by 10 to 58%. ", "For a random 30 early molecules of over 35 atoms, a longer search of the gas's shapes, from another seed, gained at most 0.6 kJ/mol (0.3% of the static energy). "], "spin": {"net_unpaired_electrons": "0", "about": "No other spin of the crystal's own molecule was calculated."}, "sublimation": [{"change": "Au(PCl3)Cl, crystal → Au(PCl3)Cl, gas", "static_energy_kJ_per_mol": {"rev-vdW-DF2": 98.1, "r²SCAN-D4": 97.3, "r²SCAN+rVV10": 107.4, "PBE0-D4": 103.9, "range": "10.1 kJ/mol, 10% of their mean size"}, "enthalpy_at_298_K_kJ_per_mol": {"rev-vdW-DF2": 93.2, "r²SCAN-D4": 92.4, "r²SCAN+rVV10": 102.5, "PBE0-D4": 99.1, "range": "10.1 kJ/mol, 10% of their mean size"}, "entropy_at_298_K_and_1_bar_J_per_mol_K": 184, "zero_point_change_kJ_per_mol": -1.7}], "vapour_pressure_over_the_crystal": {"°C": [25, 75, 125, 175], "log10_Pa": {"rev-vdW-DF2": [-1.7, 0.6, 2.3, 3.7], "r²SCAN-D4": [-1.6, 0.7, 2.4, 3.8], "r²SCAN+rVV10": [-3.4, -0.8, 1.1, 2.6], "PBE0-D4": [-2.7, -0.3, 1.6, 3.0], "range": [1.8, 1.5, 1.3, 1.2]}, "K_at_which_it_is_133_Pa_(1_Torr)": {"rev-vdW-DF2": 391, "r²SCAN-D4": 388, "r²SCAN+rVV10": 431, "PBE0-D4": 416, "range": "43 K, 11% of their mean size"}}, "parts_of_the_first_static_energy_kJ_per_mol": {"parting_the_rigid_molecules_in_rev-vdW-DF2": 101.8, "their_relaxing_in_the_gas_in_rev-vdW-DF2": -3.7, "the_D4_term_of_r²SCAN-D4": 44.1, "the_D4_term_of_PBE0-D4": 94.9}, "in_rev-vdW-DF2": {"mean_bonds_Å": {"measured": {"Au–Cl": 2.279, "Au–P": 2.198}, "relaxed_crystal": {"Au–Cl": 2.303, "Au–P": 2.228}, "gas": {"Au–Cl": 2.245, "Au–P": 2.194}}, "crystal": {"density_g_per_cm3": 3.868, "short_contacts_between_molecules_Å": {"Cl···Cl": 3.23, "Cl···P": 4.0, "Au···Au": 3.05}, "lowest_optical_modes_at_Γ_cm-1": "21 25 31 37 38 39 41 42 47 48 48 48", "space_group": "P2_1/c", "hall_symbol": "-P 2ybc", "cell_Å_and_degrees": [7.278, 14.505, 6.05, 90.0, 96.128, 90.0], "fractional_sites": "Au 0.0415 0.2360 0.0220; Cl 0.8215 0.3501 0.0213; Cl 0.4956 0.1713 0.9127; Cl 0.3447 0.0759 0.3318; Cl 0.1962 0.0132 0.8432; P 0.2593 0.1277 0.0273"}, "gas": {"Au(PCl3)Cl": {"search": "The learned potential OrbMol-v2 relaxed 16 shaken starts, with any groups turned, and no other isomer tried. DFT relaxed the shape that it has in the crystal's start, and the potential's lowest. They ended within 0.3 kJ/mol.", "ligand_atoms_at_bonding_distance": "Au has 1 Cl and 1 P", "dipole_D": 4.97, "symmetry_within_0.3_Å": {"symmetry_number": 3}, "lowest_modes_cm-1": "55 55 133 133 158 207 207 313 363 511 511 551", "structure_Å": "Au -0.487 -0.527 -0.463; Cl -1.768 -1.912 -1.680; Cl -0.230 2.126 1.927; Cl 2.051 -0.064 2.019; Cl 1.988 2.056 -0.328; P 0.764 0.827 0.726"}}}, "run_times": ["r²SCAN single point on a molecule, to choose its spin, in VASP (6 atoms): 90 s on 16 vCPUs (AMD EPYC).", "rev-vdW-DF2 relaxation of a crystal and its cell in VASP (24 atoms): 139 s on 16 vCPUs (AMD EPYC).", "rev-vdW-DF2 force constants of a crystal by finite differences in VASP (96 atoms): 4,505 s on 16 vCPUs (Intel Xeon).", "phonons and free energies from the force constants, in Phonopy (24 atoms): 3 s on 4 vCPUs (Intel Xeon).", "single points on a crystal, up to r²SCAN+rVV10, in VASP (24 atoms): 141 s on 16 vCPUs (Intel Xeon).", "single points on a crystal, up to PBE0, in VASP (24 atoms): 761 s on 16 vCPUs (AMD EPYC).", "rev-vdW-DF2 single point on a molecule in its crystal's shape, in VASP (6 atoms): 75 s on 16 vCPUs (AMD EPYC).", "a search of a molecule's shapes, with the learned potential OrbMol-v2 (6 atoms): 13 s on 8 vCPUs (AMD EPYC).", "rev-vdW-DF2 relaxation of a molecule in VASP, 2 runs (6 atoms): 174 to 189 s each on 16 vCPUs (AMD EPYC, Intel Xeon).", "rev-vdW-DF2 force constants of a molecule by finite differences in VASP (6 atoms): 490 s on 16 vCPUs (AMD EPYC).", "single points on a molecule, up to r²SCAN+rVV10, in VASP (6 atoms): 210 s on 16 vCPUs (AMD EPYC).", "single points on a molecule, up to PBE0, in VASP (6 atoms): 145 s on 16 vCPUs (AMD EPYC)."]}